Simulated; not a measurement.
{"formula": "TaSe2", "space_group": "P6_3/mmc", "property": "band gap", "method": {"name": "HSE06, without phonons or spin–orbit coupling", "program": "dft", "known_error": "In our one test on a magnet of a 4d or 5d metal HSE06's gap was about 2 eV wider than the measured one, and in 44 magnetic insulators of 3d metals it missed by 0.7 eV on average."}, "notes": ["Whether the gap is direct is judged in the zone of the magnetic cell, which is 4 times as large as the crystal's primitive cell and folds its bands.", "HSE06 with spin–orbit coupling isn't set up here for magnets.", "Spin–orbit coupling, which is left out, may change this gap.", "An atomic sphere holds only a third to three quarters of a 4d or 5d ion's spin.", "The remaining notes are on the crystal's structure and ground state.", "The ground state's band edges weren't searched for again with spin–orbit coupling, so its gap with that may be too wide. The ground state's two gaps alone don't show whether spin–orbit coupling has inverted the bands.", "The magnetic orders were compared without spin–orbit coupling, which is strong on Ta, and can change which is lowest.", "r²SCAN+rVV10 can choose the wrong magnetic order, or give one to a crystal that really has none."], "caution": "Some of these results are doubtful; see the notes after them.", "values": {"band_gap_eV": 0.5, "gap_type": "indirect, but nearly direct", "least_direct_gap_eV": 0.52, "band_gap_with_spin_orbit_eV": null, "sizes_of_the_largest_moments_within_atomic_spheres_μB": {"Ta": 0.45}}, "measured": ["Measured: band gap 0 eV (2H, a metal, no gap).", "Measured: band gap 0 eV (a metal, no gap)."], "structure": {"cell": {"a": 3.453, "c": 12.928}, "sites": [["Ta", "2b", 0, 0, 0.25], ["Se", "4f", "1/3", "2/3", 0.1211]], "relaxed_in": "r²SCAN+rVV10", "starting_structure": "a measured one from the Crystallography Open Database"}, "ground_state": {"method": "r²SCAN+rVV10", "program": "dft", "energy_above_hull_meV_per_atom": 0, "band_gap_eV": 0.18, "band_gap_with_spin_orbit_eV": 0.06, "magnetic_order": "antiferromagnetic"}, "notes_on_the_results": {"notes": ["HSE06 can hold up moments and open a false gap in a compound of a 4d or 5d metal that is really a metal, as many ruthenates and molybdates are.", "The remaining notes are on the crystal's structure and ground state.", "Calculated moments can open a gap as narrow as this crystal's in one that is really a metal, as r²SCAN's do in TaSe₂, though a real gap may also be wider."]}, "run_times": {"this_property": ["HSE06 single point with band energies, 2 runs (24 atoms, 12 k-points, spin-polarised): 21 min (bands at 6 k-points) and 21 min (bands at 4 k-points) on 32 vCPUs (AMD EPYC).", "PBEsol+U single point (24 atoms, 6 k-points, spin-polarised): 26 s on 4 vCPUs (Intel Xeon).", "HSE06 single point (24 atoms, 12 k-points, spin-polarised): 8.8 min on 16 vCPUs (AMD EPYC).", "Together these used 25 vCPU-hours."]}}